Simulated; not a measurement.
{"formula": "Ca2ZrO4", "space_group": "Pbam", "property": "point defect", "of": {"defect": "La on Ca's site"}, "method": {"name": "r²SCAN supercell at one k-point, searched from several starting structures in PBEsol, relaxed in VASP, given its energies by single points in our DFT code, corrected for its size, and set against HSE06's band edges", "program": "VASP 6.6.1 for the supercells' structures, with our DFT code for their energies, our DFT code for the band edges and the permittivity, and pydefect 0.10.1 for the correction", "known_error": "Twenty donors' levels were 0.15 eV from measured ones on average, but the seven deeper than 0.1 eV were 0.4 off and the worst 1.4; formation energies were 0.5 eV off for Schottky and Frenkel pairs, nearly all in halides, and a like calculation of neutral oxygen vacancies was 0.8 eV off. All those tests but the oxygen vacancies' had VASP's energies for the supercells, and not our DFT code's. The cells weren't relaxed again in our DFT code, which would usually change the energies only slightly. A capture's relaxation and emission peak are more sensitive to that."}, "notes": ["Charges from +1 to −1 were calculated, in a supercell of 84 atoms whose images lie 11.4 Å apart. There, at one mean-value k-point, away from Γ, VASP relaxed eleven defect structures with PBEsol, and then, with r²SCAN, the best at each charge that the defect held. A relaxation stops, often at its first step in the second functional, once it is predicted to gain under 4 meV more in the first or 8 meV in the second, and that gain is counted. One that runs out of steps may have up to 50 meV left. The size correction (after Kumagai and Oba) uses a static permittivity of 13 to 25 by axis.", "The remaining notes are on the crystal's structure and ground state.", "The gap in r²SCAN is typically 20 to 30% too narrow, by our tests."], "caution": "Some of these results are doubtful; see the notes after them.", "values": {"host_band_gap_eV": 5.46, "stable_charges": [1, 0], "further_charges_may_be_stable": true, "transition_levels": [{"charges": "+1/0", "above_valence_band_eV": 4.82, "below_conduction_band_eV": 0.65, "kind": "electron localised at the defect"}], "formation_energy_with_fermi_level_at_valence_band_top_eV": {"+1": -3.9, "0": 0.92, "-1": 6.48}, "formation_energy_with_fermi_level_in_mid_gap_eV": -1.16, "growth_for_these_energies": {"favours_the_defect": "most", "chemical_potentials_from_elements_at_0_K_eV": {"La": -0.72, "Ca": -0.7}, "in_equilibrium_with": ["solid CaO from the Materials Project", "solid Zr₃O from the Materials Project", "solid La₂Zr₂O₇ from the Materials Project"]}, "unpaired_electrons": {"+1": 0, "0": 1}, "capture_of_a_carrier": {"charge_before": 0, "captures": "hole", "zero_phonon_line_eV": 4.82, "relaxation_energy_eV": 0.98, "mean_phonon_energy_meV": 65, "huang_rhys_factor": 15.0, "classical_barrier_to_nonradiative_capture_eV": 3.76, "emission_peak_if_radiative_eV": 3.84, "emission_width_at_300_K_eV": 0.65}}, "structure": {"cell": {"a": 5.716, "b": 9.854, "c": 3.289}, "sites": [["Ca", "4g", 0.0667, 0.3197, 0], ["Zr", "2b", 0, 0, 0.5], ["O", "4g", 0.2293, 0.0439, 0], ["O", "4h", 0.1389, 0.8055, 0.5]], "relaxed_in": "r²SCAN", "starting_structure": "a calculated one from the Open Quantum Materials Database"}, "ground_state": {"method": "r²SCAN", "program": "our DFT code", "energy_above_hull_meV_per_atom": 0, "magnetic_order": "none"}, "notes_on_the_results": {"notes": ["Aligned by the mean electrostatic potential, HSE06's valence-band top lies 0.74 eV below r²SCAN's, and its conduction-band bottom 0.37 eV above r²SCAN's, whose gap is 4.36 eV with the supercell's settings. Unless it is said below, a deep level stays put while those edges move, so its depth changes by that edge's shift.", "The formation energies and levels are from single points in our DFT code with r²SCAN, at the same k-point, on the structures that VASP relaxed: the perfect cell's and the defect's at charges of +1, 0 and −1, and also as the trapped electron distorts it. The elements' energies are our DFT code's too, as the chemical potentials are. The structures, the spins, the orbitals that decide which states count and the relaxation that follows a capture are VASP's. So are r²SCAN's own gap and band edges above, and the energy by which the perfect crystal traps a carrier, which therefore compares only roughly with the energies here.", "At the level (+1/0) the electron is localised on a single Zr (one with 6 O neighbours). Its energy is taken from the orbital that it fills, in the distorted cell with that orbital empty, since r²SCAN would spread it out, and moves with the conduction-band bottom from r²SCAN to HSE06. It isn't known whether the defect can turn negative, since no starting structure put a second electron into the first one's distortion.", "At a charge of +1, it has 7 O at 2.37 to 2.81 Å, where Ca had 7 O at 2.35 to 2.87 Å. At a charge of 0 the defect has the localised electron. 62% of its orbital is on one Zr, with 8% on another Zr nearby. The first Zr's 6 bonds to O, of 2.05 to 2.18 Å, lengthen by between 0.01 and 0.11 Å.", "At a charge of 0 the defect can capture a hole from the valence-band top, which frees 4.82 eV. The atoms then move, by 1.3 amu^½ Å in mass-weighted distance, and give 0.98 eV to phonons, so the emission peaks at 3.84 eV. Of that relaxation, 0.37 eV is the correction for the cell's size, mostly for the ions' polarisation beyond it. The motion and its forces are only those within the cell. By the forces that set off that motion, the phonons' mean energy is 65 meV, and so the Huang–Rhys factor is 15. That makes the band 0.60 eV wide at half its height in the cold, and 0.65 eV at 300 K. The two states' parabolas cross 3.8 eV up, which is the classical barrier to capture without light. Any error in HSE06's gap passes into these energies. Stiff modes rule the phonons' mean energy, so the Huang–Rhys factor is a lower bound. The hole is taken from its band's edge, though by this method it first traps itself in this crystal, by 0.45 eV, which would lower the zero-phonon line by as much. In our tests in GaN, this method's emission peaks were 0.15 to 0.9 eV too low.", "Where La has a partly filled d or f shell, its levels are less sure, since r²SCAN misplaces such a shell. At a charge of −1 the extra electrons spread widely from each of the search's usual starting structures that settled in PBEsol, whose conduction band lies too low. So four distorted starting structures were relaxed again at a k-point where that band lies 0.32 eV higher. The lowest structure that kept those electrons localised was relaxed in r²SCAN at the usual k-point, and kept them there too.", "By this method an electron also traps itself in the perfect crystal, by 0.38 eV, so no more than the rest of its depth binds it to the defect.", "O₂ is taken as no richer than at 1000 K and 1 bar, and all else is at 0 K. With the Fermi level less than 3.90 eV above the valence-band top its energy is below zero, so it would form until it had pushed the Fermi level back.", "Only the nearest neighbours are listed, so longer bonds may be left out. HSE06 often makes so wide a gap too narrow, by a few tenths of an eV or, in the widest, by over 2 eV, so levels may lie further from one edge or both than is given, and one just inside the true gap may be missed. The edges' error also passes into the formation energies of charged states, and of those with a shallow or localised carrier.", "The remaining notes are on the crystal's structure and ground state.", "Learned potentials relaxed some other structures of this formula and put them higher, and DFT didn't calculate them, so one may still be lower."]}, "run_times": {"this_property": ["Our DFT code, r²SCAN single point, 6 runs: from 11 s (84 atoms, 1 k-point) to 61 s (84 atoms, 1 k-point, spin-polarised) on 4 vCPUs (Intel Xeon), summing to 3.0 min.", "Our DFT code, HSE06 single point with band energies (14 atoms, 30 k-points, bands at 1 k-point): 30 s on 16 vCPUs (AMD EPYC).", "Our DFT code, r²SCAN single point with band energies, 2 runs (14 atoms, 135 k-points): 13 s (bands at 4 k-points) and 14 s (bands at 16 k-points) on 4 vCPUs (Intel Xeon).", "Our DFT code, r²SCAN DFPT Γ-point phonons, permittivity and Born charges with their ground state (14 atoms, 60 k-points, further k-points of its own for the field's response): 68 s on 4 vCPUs (Intel Xeon 6975P-C).", "pydefect, finite-size charge corrections, 16 runs: 2 to 3 s each on 4 vCPUs, summing to 35 s.", "Its runs, timed or not, include those on the perfect crystal, and any on an element, but not those behind its hull of competing phases."]}}